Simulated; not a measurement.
{"formula": "LiZnN", "space_group": "F-43m", "property": "relaxed structure and ground state", "method": {"name": "AM05", "program": "VASP 6.6.1", "in_general": "The crystal is relaxed with density functional theory in VASP, a plane-wave PAW code, using AM05, a GGA functional, with spin. DFT starts from a learned potential's guess (PET-MAD or PET-OMat) where that lies near the starting structure, and from the starting structure too where the guess goes far. A few collinear magnetic orders are tried wherever a moment survives, and the relaxation keeps the starting symmetry unless such an order lowers it. All this is at 0 K, for perfectly ordered crystals, without zero-point energy, spin–orbit coupling, a Hubbard U or long-range dispersion forces. VASP gives the energies, forces and stresses, and our own optimiser moves the atoms and the cell, with the stress corrected for the finite cutoff.", "caveats": ["H₂ and N₂ may have been run in smaller boxes in this functional, which moves their energies by about 4 and 3 meV per atom."]}, "structure": {"cell": {"a": 4.856}, "sites": [["Li", "4a", 0, 0, 0], ["Zn", "4b", 0.5, 0.5, 0.5], ["N", "4c", 0.25, 0.25, 0.25]], "relaxed_in": "AM05", "starting_structure": "a measured one from the Crystallography Open Database", "before_relaxation": {"space_group": "F-43m", "cell": {"a": 4.877}, "sites": [["Li", "4a", 0, 0, 0], ["Zn", "4b", 0.5, 0.5, 0.5], ["N", "4c", 0.25, 0.25, 0.25]]}}, "values": {"volume_Å3_per_atom": 9.54, "density_g_per_cm3": 5.01, "formation_energy_eV_per_atom": -0.261, "band_gap_eV": 0.74, "least_direct_gap_eV": 0.74, "magnetic_order": "none"}, "measured": ["Measured at an unlisted temperature: a = 4.877 Å (Juza and Hund, Naturwissenschaften 33, 121, 1946; COD 1528616). Cells that old were often given in kX units, and so may be 0.2% too short. The relaxed volume is 1.3% smaller."], "notes_on_the_results": {"notes": ["Relaxed LiZnN: space group F-43m, 3 atoms in the primitive cell, 9.54 Å³ per atom, 5.01 g/cm³", "Neighbours: Li has 4 N at 2.10 Å and 6 Zn at 2.43 Å [LiN₄ tetrahedron]. Zn has 4 N at 2.10 Å and 6 Li at 2.43 Å [ZnN₄ tetrahedron]. N has 4 Li at 2.10 Å and 4 Zn at 2.10 Å [NLi₄Zn₄ cube]. The shortest Li–Li distance is 3.43 Å and Zn–Zn 3.43 Å.", "Formation energy: −0.261 eV per atom, from bcc Li (space group Im-3m), hcp Zn (space group P6_3/mmc) and N₂ molecules.", "Magnetism: no moments survive from a start with parallel spins.", "Band gap (AM05): 0.74 eV, direct, at Γ."]}, "run_times": {"this_calculation": ["VASP, AM05 single point, 3 runs (3 atoms): from 6 s (6×6×6 k-mesh, spin-polarised, light settings) to 10 s (864 k-points) on 16 vCPUs, summing to 22 s.", "The learned potential PET-OMat, finite-difference Hessian to precondition DFT's relaxation (3 atoms): 9 s on 4 vCPUs (Intel Xeon).", "VASP, AM05 relaxation (3 atoms, 7×7×7 k-mesh, 3 steps): 17 s on 16 vCPUs (Intel Xeon).", "VASP, AM05 single point with band energies (3 atoms, 9×9×9 k-mesh, bands at 147 k-points): 14 s on 16 vCPUs (AMD EPYC).", "Together these used 15 vCPU-minutes."]}}